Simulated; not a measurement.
{"formula": "Mg4Ag2Al", "space_group": "R-3m", "property": "optical response and colour of a metal", "method": {"name": "r²SCAN", "program": "dft", "known_error": "In our tests on 21 metals, its reflectance near 633 nm missed the measured one by 4 percentage points in the median, but by 19 to 28 in copper, TiN and AuAl₂, and in an earlier test by 38 in VN."}, "notes": ["The spectrum is that of independent particles, without local fields or spin–orbit coupling. The free electrons' damping isn't calculated, but taken as 0.1 eV. The transitions between bands are smeared by 0.1 eV, and their lifetimes, which would smooth peaks and dips, are left out.", "A reflectance is a flat surface's at normal incidence, and the colour is that of its mirror reflection in daylight. They and ε are means over polarisations. The film is free-standing and has that mean ε, and the sunlight is AM1.5G. The sphere is far smaller than the wavelength, and a value for a range is a mean over photon energy.", "r²SCAN puts the filled d bands of Ag too high, so any transitions from them begin too low, in a true metal by some tenths of an eV.", "The lowest plasmon is taken as the first energy at which ε₁ rises through zero with an ε₂ under 2, or under 5 if that zero is sharp. The strongest peak of energy loss can lie far higher. Over 8 eV ε₁ often grazes zero, so the plasmon can be many eV wide, and another zero could have counted. Its energy hasn't been tested against measurement."], "values": {"unscreened_plasma_energy_of_free_electrons_eV": 6.69, "least_unscreened_plasma_energy_over_polarisations_eV": 6.34, "polarisation_of_plasmon_and_onset": "none, as they are those of the mean ε", "lowest_plasmon_eV": 10.65, "interband_onset_eV": null, "reflectance_percent": {"450 nm": 77, "550 nm": 79, "633 nm": 75, "650 nm": 73}, "permittivity_at_633_nm": {"ε1": -22, "ε2": 34}, "interband_ε2": {"0.5 eV": 61, "0.75 eV": 42, "1 eV": 30, "1.25 eV": 27, "1.5 eV": 26, "2 eV": 30, "3 eV": 7.6, "5 eV": 1.5}, "plasmonic_quality_−ε1/ε2_at_633_nm": 0.65, "colour_CIELAB": {"L*": 91, "a*": -1, "b*": 1, "C*": 2}, "sunlight_absorbed_by_an_opaque_piece_percent": 24, "daylight_through_a_10_nm_film_percent": 17, "width_of_hyperbolic_range_eV": 0.0, "absorption_of_a_small_sphere_in_water_um2_per_um3": {"400 to 700 nm": 10, "700 to 1350 nm": 3.9}, "mean_interband_ε2_from_800_to_2500_nm": 34}, "structure": {"cell": {"a": 4.651, "c": 22.248}, "sites": [["Mg", "6c", 0, 0, 0.1309], ["Mg", "6c", 0, 0, 0.3858], ["Ag", "6c", 0, 0, 0.2562], ["Al", "3a", 0, 0, 0]], "relaxed_in": "r²SCAN", "starting_structure": "a calculated one from the Alexandria database"}, "ground_state": {"method": "r²SCAN", "program": "dft", "energy_above_hull_meV_per_atom": 82, "magnetic_order": "none"}, "notes_on_the_results": {"notes": ["The free electrons' plasma energy is 6.69 eV (6.9 across c and 6.3 along c). With the transitions between bands, the lowest plasmon lies at 10.65 eV, where the mean ε₁ rises through zero and ε₂, with the free electrons' part, is 0.70.", "Up to 8 eV, the mean ε₂ of the transitions between bands has local peaks of 35 at 1.9 eV and 1.6 at 5.8 eV. It is already over 1 at 0.3 eV, the lowest energy that is looked at, so no onset is given. A clear window, in which it stays under 1 just above the plasmon, is looked for only where the plasmon lies under 5 eV.", "At 633 nm, depending on the polarisation, it reflects 75% across c and 77% along c, a contrast of 2 points.", "Between 0.5 and 5 eV, a small sphere of it in water absorbs with its most prominent peak at 1.60 eV, where its cross-section for each volume is 6.1 μm² per μm³ and ε is −5.0 + 23i for the polarisation that absorbs most. By 5 eV that cross-section has risen further, to 345. The sphere's plasmon needs ε₁ near −3.5 and a small ε₂."]}, "run_times": {"this_property": ["r²SCAN single point with independent-particle optics (7 atoms, 500 k-points, 83 bands, k·p interpolation between the k-points): 83 s on 4 vCPUs (Intel Xeon)."]}}